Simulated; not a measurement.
{"film": "Ir", "face": "Ir(111)", "precursor": "Ir(cod)Cp", "co_reactants": ["HCOOH"], "abbreviations": {"cod": "1,5-cyclooctadiene, C8H12", "CpH": "cyclopentadiene, C5H6", "Cp": "cyclopentadienyl, C5H5"}, "about": "A calculated cycle of thermal atomic layer deposition (ALD), in growth on one face of the film itself, so it says nothing of nucleation on another material. Its values are calculated, and use a measurement only where they say so. The precursor and the process may never have been tried, and volatility wasn't calculated. * marks an adsorbed species, (g) a gas and (s) a solid. Formulas show which atoms are joined, and no multiple bonds.", "caveat": "In rev-vdW-DF2's tests of this slab with Cl, CO and an adatom, a finer k-mesh than the energies' moved an energy of adsorption by up to 0.02 eV (1.0%), a wider cell (where the site was the same) by 0.05 eV (2.3%), and more held layers by 0.06 eV (2.9%), where the percentages are of those energies' mean size.", "series": ["Thermal ALD on Ir(111) with HCOOH, in which the metal's precursor changes", "Thermal ALD on Ir(111) from Ir(cod)Cp, in which the co-reactant changes", "Thermal ALD from Ir(cod)Cp and HCOOH, in which the film or its face changes"], "conditions": "Ir(cod)Cp at 10 Pa for 2 s, then HCOOH at 100 Pa for 10 s, each followed by 5 s in vacuum.", "method": {"slab": "The slab was cut from the crystal at rev-vdW-DF2's lattice (a = 3.859 Å), and is 11.1 Å thick, with its lowest 67% of atoms held.", "dft": "Plane-wave PAW DFT in our DFT code. Each adsorbed fragment and each step was calculated alone on a slab about 11 to 14 Å wide. Learned potentials proposed poses and paths, and rev-vdW-DF2 gave the structures and the adsorbates' harmonic vibrations. r²SCAN+rVV10, optB88-vdW and RPBE are single points on those. optB88-vdW is close kin to rev-vdW-DF2, so their agreement shows little. RPBE has no dispersion, and can leave a molecule unbound on those structures, which acts as a false barrier to its landing, so its kinetics means little for bulky precursors.", "network": "The steps were listed by rule: the loss of each ligand, the scissions of small fragments, chosen transfers of H and of ligands, and the ways to volatile products. A step outside that list may be faster. A metal complex or silane that any of our cycles doses is taken only in the pose in which it lands, even where a step makes it on the face. Some have a form that is lower by 0.2 to about 2 eV, so such a step can be far too slow. A larger ligand breaks down only by the one or two routes that a rough search with the learned potential PET-MAD found easiest, and takes H in one order. That choice matters: for one Ru precursor, adding other cycles' carbon fragments cut the growth 7 to 600 times, and the precursor's own deposition thousands of times.", "rates": "Harmonic transition-state theory, on the adsorbates' own modes less a saddle's lowest, with those under 50 cm⁻¹ raised to that, and ideal gases with their full entropy. There's no tunnelling, and equivalent paths count once. Diffusion and a molecule's landing in its adsorbed state are assumed to have no barrier. An atom joins or leaves a solid, with no barrier, as a bare adatom. On a flat face a lone one usually lies well above the solid, so the last ligand may leave more easily at a real step or island. A metal atom can also do so with one of the face's O, as at a kink, and in a further run with one halogen. Either can give etching, which may or may not be real. Where DFT's layers of a compound film's own elements, or of Al or Zn, gather into islands, atoms also pass straight between those and the solids, which can speed etching as well as growth, though a step's values are a lone adatom's. Other atoms first have to leave theirs.", "simulation": "Our own mean-field rate equations, with 15 sites a nm² and nothing fitted to measurements, ran from the clean face for up to 100 cycles. Residues can go on building up for thousands, so even a growth that isn't marked as still changing may later fall, or stop. By-products never return, one with a metal, Si or B but no C or H leaves no faster than its vapour pressure in that functional allows (where it isn't also a reactant, and the calculated solids and 100 Pa of O2 can make it up; RPBE's is often many powers of ten above the others', and can give false etching), and the face keeps its structure. In a cycle, residues stay on top and block the face, and a solid that their chemical potentials favour is only noted. The precursor was also run by itself, on the steps that all its cycles on this face share, and once more with its metal's carbides, nitrides, oxides and phosphides free to grow and one atomic layer of the film within reach. Any carbon of its own can also become graphite, with no barrier, in a third such run, and in no other. In those three its own O, and its N except on a nitride, are crowded as its other fragments are. No other solid has a surface of its own, so the model can miss the growth of an oxide that ends a real window. The cycles ended sooner only where they repeated exactly, or were very slow to integrate. Any others are marked as still changing if their deposit varied by over 5% plus 0.005 atoms a nm² in the last 30, unless they swing. A swing's mean can depend on the time steps. Bare foreign adatoms that are under 1e-20 a site name no solid, unless the face also holds islands of them, or bare carbon chains.", "crowding": "A fragment's binding weakens as in DFT's layers of it, or of one with the same two or more atoms other than H, and steeply beyond the densest, which a small cell can make too sharp for a large ligand. Any other, and NH3, is raised by the layer's spreading pressure times its van der Waals footprint, and if it's volatile by at most its binding. Any attraction in DFT's layers is left out, unless single atoms gather into islands. A gas with a calculated vapour pressure counts as volatile above 1e-4 Pa, a sharp switch that can itself start or stop the growth. Only this cycle's own layers lend their curves, so another cycle on this face may crowd the same fragment differently. A molecule that may lie on top of the layer takes almost no room, so one that evaporates slowly can pile up past a layer. A metal complex's saddle is raised as its reactants are, and any other by the mean of its two sides. There are no hydrogen bonds between unlike species, so NH3 and H2O are hindered too much. In 5678 of our rev-vdW-DF2 calculations of a fragment or a saddle in a layer of another, made after this rule was chosen, the mean rise was 0.52 eV, and 0.80 eV by this rule, whose mean error was 0.50 eV (77% of the rises' mean size). 40% of those layers were of O, CO, Cl or F, and 75% on pure metals. A full layer can jam, since a step's products need their whole size in it, which can give a false lack of growth. Growth can be very sensitive to those sizes: making one residue 7% smaller cut one cycle's a hundredfold, and giving fragments that differ only in H their own sizes, in place of one, moved some onsets by over 200 K, in several functionals alike. The model also assumes that H crowds only H, that bare metal atoms crowd only each other, that a co-reactant's own O, N, halogen, Si, B, Al or Zn species crowd only each other (but for O beside a halide or oxide precursor), and that all the rest crowd each other. In DFT's layers those groups do crowd each other. The assumption stands in for a real layer's defects and for reactions on top of it, so the groups' amounts can add up to more than a real face holds. One further run has a single group. Where a layer was calculated in two cells, and its lone fragment binds more strongly in the wider one than in the narrower, that gain is left out, as is any smaller repulsion."}, "checks_against_measurements": ["This model missed our pass mark against published processes (70% of each outcome right, and temperatures within 50 K, better than guessing their median and 75% in order). So did an earlier version, whose cases guided its changes. It ran at its own doses, on flat faces, and is fitted to no case, but wasn't built blind to any. Growth counted, self-limited or not, at any temperature that the paper tried, unless one foreign solid stayed favoured. The figures are rev-vdW-DF2's. Its new cases are too few for a pass. Of 6 processes that grew the metal, it grew it in 3, but all of those are just old cases with one more dose. In 6 that grew an oxide or a nitride, it grew no metal, but nothing else either. For 7 precursors, its temperatures of decomposition were a mean 219 K from the published ones (42% of the absolute temperature; +162 K with its sign), or 120 K (23%; +40 K) if their carbon can become graphite, against 85 K for guessing their median. Many of the published ones are only upper bounds, and one is disputed. On the old cases, which are no test of the changes, it grew the metal in 19 of the 24 that did (RPBE in 4, and rev-vdW-DF2 in 2 if every adsorbate crowds every other), and wrongly in 3 of the 11 that didn't. It was off by 78 K (16%; +58 K) in 18 lowest reported temperatures of growth, against 47 K for guessing, and by 267 K (50%; +255 K) in 8 of decomposition, or 126 K (24%; +37 K) with graphite, against 86 K. Temperatures outside 50 to 650 °C count as those ends, and without graphite 9 of the 15 precursors didn't decompose below 650 °C. Most of the processes that grew the metal burn the ligands of Ru, Rh or Ir, and none confirms the model's growth from a chloride, or of a silicide or an aluminide.", "Against the tabulated enthalpies of 26 whole reactions of 12 precursors (halides, carbonyls and RuO₄), for each molecule of precursor, the mean absolute error was 1.57 eV (47% of the mean size) in rev-vdW-DF2, 1.59 (47%) in r²SCAN+rVV10, 1.94 (57%) in optB88-vdW and 1.76 (52%) in RPBE. Every one was too far uphill in every method, so the methods' spread doesn't show this error. VASP repeated three of them in all but RPBE, and was a further 0.05 to 0.36 eV uphill (2% to 13% of the error). In rev-vdW-DF2, 93 differences between them of over 0.3 eV (5.1 on average) were 15% off, and 95% had the right sign. So rev-vdW-DF2 missed our pass mark (0.5 eV and 15%). For 3 that burn two precursors' ligands, the mean absolute error was 5.53 eV (8.9% of the mean size) in rev-vdW-DF2, 4.46 (7.1%) in r²SCAN+rVV10, 5.67 (9.1%) in optB88-vdW and 4.88 (7.8%) in RPBE. So rev-vdW-DF2 missed our pass mark (the same).", "Against 15 barriers of small molecules on Ru, Rh, Ir and NiAl, derived from measurements (three are those of functionals that match molecular beams, one of them RPBE), the mean absolute error was 0.41 eV (46% of the mean size) in rev-vdW-DF2, 0.50 (55%) in r²SCAN+rVV10, 0.35 (39%) in optB88-vdW and 0.16 (18%) in RPBE. On average rev-vdW-DF2 put the 7 from the gas 0.56 eV (77%) too low, the 5 splittings on the surface 0.29 eV (31%) too low and the 3 recombinations 0.28 eV (22%) too high. In rev-vdW-DF2, 29 differences between them of over 0.2 eV (0.87 on average) were 58% off, and 86% had the right sign. So rev-vdW-DF2 missed our pass mark (0.2 eV and 25%, with differences under 50% off and 85% right in sign). RPBE met it. Trends between faces are barely tested. No measured case had a halogen, a precursor or a large ligand, or was on Mo or a silicide.", "Against 9 binding energies of H, O and small molecules on Ru, Rh and Ir, derived from measurements, the mean absolute error was 0.33 eV (29% of the mean size) in rev-vdW-DF2, 0.49 (43%) in r²SCAN+rVV10, 0.33 (29%) in optB88-vdW and 0.29 (25%) in RPBE. In rev-vdW-DF2, all of them were too strong. RPBE's error is mostly that of NH₃ and two alkanes, which it binds too weakly or not at all. In rev-vdW-DF2, 7 differences between them of over 0.2 eV (0.61 on average) were 25% off, and 100% had the right sign. So rev-vdW-DF2 missed our pass mark (0.2 eV and 25%, with differences under 50% off and 85% right in sign). Trends between faces are barely tested. No measured case had a halogen, a precursor or a large ligand, or was on Mo or a compound."], "this_network": {"fragments": 84, "steps": {"with a saddle": 118, "with no saddle on their lowest proposed path": 1, "with an estimated top": 3}, "layers": 14}, "how_steps_are_given": "Each functional's list is the reaction energy and the barrier (electronic, in eV), and log10 of the rate constant per second at 200, 300 and 400 °C. All are for the bare face, and count from reactants that lie apart, so crowding changes them. A rate is the constant times each reactant's coverage, and a landing's is for one site at its dose's pressure. The bonds and the prefactor are rev-vdW-DF2's, and the prefactor goes with the electronic barrier at 300 °C. The lists of fastest steps rank only scissions, chosen transfers and desorption, and not additions or most other reverse steps, which may be faster.", "cycle": {"simulation": "rev-vdW-DF2's at 475 °C", "outcome": "self-limited growth", "its mean cycle's balance for each Ir atom, to two figures, without traces but with side reactions, which an endless supply of gas can make huge": "Ir(cod)Cp(g) + 340000 HCOOH(g) → Ir(s) + 340000 CO2(g) + 0.16 C2H2(g) + 3500 CO(g) + 340000 H2(g) + 3500 H2O(g)", "route": "One closed route along that cycle's net flows, for one unit of Ir. Others run beside it, so its net reaction needn't be the balance.", "net": {"reaction": "Ir(cod)Cp(g) + 13 HCOOH(g) → Ir(s) + 26 CO(g) + 43/2 H2(g)", "electronic energy, and free energy at 200, 300 and 400 °C with each gas at 1 bar, in eV": {"rev-vdW-DF2": [31.63, 3.59, -1.09, -5.8], "r²SCAN+rVV10": [34.49, 6.45, 1.77, -2.93], "optB88-vdW": [29.32, 1.28, -3.39, -8.1], "RPBE": [26.73, -1.31, -5.99, -10.7]}, "agreement": "The functionals disagree on the sign at 300 °C, where they differ by up to 7.76 eV, or 254% of its mean size.", "by_other_methods": {"about": "Enthalpy at 298 K, partly from measurement. The gases and the solid's free atoms are in each method, in Gaussians, with rev-vdW-DF2's vibrations. The atoms condense by their elements' measured enthalpies of sublimation (CRC Handbook, 2000), and a compound forms from its elements in rev-vdW-DF2. It has no spin–orbit coupling, whose lowering of a heavy atom would put deposition further downhill. No rate or simulation uses it. Against the tabulated enthalpies of 12 reductions of gaseous halides and oxides by H₂, the mean absolute error was 0.46 eV (20% of the mean size) in ωB97M-V, 0.55 (23%) in ωB97M(2) and 0.35 (15%) in CCSD(T). So ωB97M-V missed our pass mark (0.5 eV and 15%). On the 26 reactions by which the slabs' methods were checked, the mean absolute error was 0.72 eV (21% of the mean size) in ωB97M-V, 0.85 (25%) in ωB97M(2) and 0.32 (9.4%) in CCSD(T). On the 3 that burn ligands, the mean absolute error was 1.68 eV (2.7% of the mean size) in ωB97M-V, 1.68 (2.7%) in ωB97M(2) and 0.32 (2.1%) in CCSD(T) (on the 1 that gave a value). No scored case had Rh or Ir.", "enthalpy_at_25_°C_eV": {"CCSD(T)": 18.53, "ωB97M-V": 20.3, "ωB97M(2)": 20.17}}}, "doses": [{"dose": "Ir(cod)Cp", "sum": "Ir(cod)Cp(g) → Ir(s) + CCHCHCHC* + 2 CCHCHC* + 5 H2(g)", "steps": [{"step": "Ir(cod)Cp(g) → Ir(cod)(Cp)*", "rev-vdW-DF2": [-1.22, 0.0, 3.6, 3.6, 3.5], "r²SCAN+rVV10": [-1.56, 0.0, 3.6, 3.6, 3.5], "optB88-vdW": [-1.28, 0.0, 3.6, 3.6, 3.5], "RPBE": [0.5, 0.5, -6.6, -5.7, -4.9]}, {"step": "Ir(cod)(Cp)* → Ir(cyclo[CCHCHCHCH])(cod)* + H*", "rev-vdW-DF2": [-2.82, 0.0, 12.9, 12.8, 12.8], "r²SCAN+rVV10": [-3.14, 0.0, 13.0, 12.9, 12.9], "optB88-vdW": [-2.65, 0.01, 12.8, 12.8, 12.8], "RPBE": [-1.84, 0.04, 12.5, 12.5, 12.6], "bonds_at_the_saddle": "C–H 1.34 Å", "log10_prefactor": 12.9}, {"step": "Ir(cyclo[CCHCHCHCH])(cod)* → Ir(cod)* + cyclo[CCHCHCHCH]*", "rev-vdW-DF2": [0.53, 0.65, 6.7, 7.9, 8.7], "r²SCAN+rVV10": [0.52, 0.68, 6.4, 7.7, 8.5], "optB88-vdW": [0.52, 0.54, 7.9, 8.8, 9.5], "RPBE": [0.31, 0.46, 8.7, 9.6, 10.1], "bonds_at_the_saddle": "Ir–C 2.81 Å", "log10_prefactor": 13.6}, {"step": "Ir(cod)* → Ir(cyclo[CCH2CH2CHCHCH2CH2CH])* + H*", "rev-vdW-DF2": [-0.17, 0.68, 6.3, 7.3, 8.0], "r²SCAN+rVV10": [-0.32, 0.57, 7.5, 8.2, 8.8], "optB88-vdW": [-0.05, 0.84, 4.6, 5.8, 6.7], "RPBE": [0.31, 1.16, 1.1, 3.0, 4.3], "bonds_at_the_saddle": "C–H 1.44 Å", "log10_prefactor": 13.2}, {"step": "Ir(cyclo[CCH2CH2CHCHCH2CH2CH])* → Ir* + cyclo[CCH2CH2CHCHCH2CH2CH]*", "note": "Its top is the highest of several saddles.", "rev-vdW-DF2": [1.13, 1.83, -5.1, -1.8, 0.5], "r²SCAN+rVV10": [1.2, 1.95, -6.4, -2.9, -0.4], "optB88-vdW": [1.15, 1.72, -4.0, -0.9, 1.3], "RPBE": [1.54, 1.99, -6.8, -3.2, -0.7], "bonds_at_the_saddle": "Ir–C 2.68 Å", "log10_prefactor": 14.2}, {"step": "cyclo[CCH2CH2CHCHCH2CH2CH]* → cyclo[CCH2CH2CHCCH2CH2CH]* + H*", "rev-vdW-DF2": [-0.47, 0.14, 12.6, 12.7, 12.7], "r²SCAN+rVV10": [-0.57, 0.07, 13.0, 13.1, 13.1], "optB88-vdW": [-0.37, 0.25, 11.4, 11.7, 11.8], "RPBE": [-0.28, 0.3, 10.9, 11.2, 11.5], "bonds_at_the_saddle": "C–H 1.40 Å", "log10_prefactor": 13.9}, {"step": "cyclo[CCH2CH2CHCCH2CH2CH]* → cyclo[CCH2CH2CHCCHCH2CH]* + H*", "rev-vdW-DF2": [-0.38, 0.32, 10.5, 11.0, 11.3], "r²SCAN+rVV10": [-0.43, 0.3, 10.7, 11.1, 11.4], "optB88-vdW": [-0.33, 0.41, 9.6, 10.2, 10.7], "RPBE": [-0.3, 0.4, 9.7, 10.3, 10.7], "bonds_at_the_saddle": "C–H 1.51 Å", "log10_prefactor": 13.8}, {"step": "cyclo[CCH2CH2CHCCHCH2CH]* → cyclo[CCCH2CH2CCHCH2CH]* + H*", "rev-vdW-DF2": [-0.29, 0.32, 10.6, 11.1, 11.4], "r²SCAN+rVV10": [-0.42, 0.21, 11.7, 12.0, 12.2], "optB88-vdW": [-0.24, 0.41, 9.7, 10.3, 10.8], "RPBE": [-0.27, 10.2, 10.8, 11.2], "bonds_at_the_saddle": "C–H 1.46 Å", "log10_prefactor": 13.9}, {"step": "cyclo[CCCH2CH2CCHCH2CH]* → cyclo[CCCH2CH2CCCH2CH]* + H*", "rev-vdW-DF2": [-0.07, 0.69, 6.9, 8.0, 8.8], "r²SCAN+rVV10": [-0.18, 0.62, 7.6, 8.6, 9.3], "optB88-vdW": [-0.02, 0.77, 6.0, 7.3, 8.2], "RPBE": [-0.04, 0.74, 6.3, 7.5, 8.4], "bonds_at_the_saddle": "C–H 1.39 Å", "log10_prefactor": 14.0}, {"step": "cyclo[CCCH2CH2CCCH2CH]* → CCH2CH2CCCH2CHC*", "rev-vdW-DF2": [-0.8, 1.03, 2.8, 4.6, 5.9], "r²SCAN+rVV10": [-0.93, 1.01, 2.9, 4.7, 6.0], "optB88-vdW": [-0.78, 1.07, 2.3, 4.3, 5.6], "RPBE": [-0.93, 1.03, 2.8, 4.6, 5.9], "bonds_at_the_saddle": "C–C 1.93 Å", "log10_prefactor": 13.6}, {"step": "CCH2CH2CCCH2CHC* → CCH2CH2CCCHCHC* + H*", "rev-vdW-DF2": [0.07, 1.09, 3.6, 5.4, 6.6], "r²SCAN+rVV10": [0.11, 1.2, 2.4, 4.3, 5.7], "optB88-vdW": [0.02, 1.11, 3.4, 5.1, 6.4], "RPBE": [0.02, 1.12, 3.2, 5.0, 6.3], "bonds_at_the_saddle": "C–H 1.46 Å", "log10_prefactor": 14.9}, {"step": "CCH2CH2CCCHCHC* → CCH2CH2C* + CCHCHC*", "rev-vdW-DF2": [-0.35, 1.54, -2.4, 0.3, 2.3], "r²SCAN+rVV10": [-0.51, 1.61, -3.2, -0.3, 1.7], "optB88-vdW": [-0.17, 1.6, -3.1, -0.3, 1.8], "RPBE": [-0.23, 1.59, -3.0, -0.1, 1.9], "bonds_at_the_saddle": "C–C 1.94 Å", "log10_prefactor": 13.9}, {"step": "cyclo[CCHCHCHCH]* → CHCHCHCHC*", "rev-vdW-DF2": [-0.77, 0.88, 4.1, 5.6, 6.8], "r²SCAN+rVV10": [-0.87, 0.86, 4.3, 5.9, 7.0], "optB88-vdW": [-0.73, 0.92, 3.6, 5.3, 6.5], "RPBE": [-0.75, 0.9, 3.9, 5.5, 6.7], "bonds_at_the_saddle": "C–C 2.00 Å", "log10_prefactor": 13.4}, {"step": "CHCHCHCHC* → CCHCHCHC* + H*", "rev-vdW-DF2": [-0.17, 0.52, 9.1, 9.9, 10.5], "r²SCAN+rVV10": [-0.21, 0.49, 9.4, 10.2, 10.7], "optB88-vdW": [-0.2, 0.55, 8.8, 9.7, 10.3], "RPBE": [-0.25, 0.49, 9.4, 10.1, 10.7], "bonds_at_the_saddle": "C–H 1.32 Å", "log10_prefactor": 14.4}, {"step": "CCH2CH2C* → CCH2CHC* + H*", "rev-vdW-DF2": [0.28, 0.99, 3.7, 5.4, 6.5], "r²SCAN+rVV10": [0.16, 0.93, 4.4, 5.9, 6.9], "optB88-vdW": [0.35, 1.08, 2.8, 4.6, 5.9], "RPBE": [0.43, 1.15, 2.1, 4.0, 5.3], "bonds_at_the_saddle": "C–H 1.63 Å", "log10_prefactor": 14.1}, {"step": "CCH2CHC* → CCHCHC* + H*", "rev-vdW-DF2": [-0.14, 0.8, 5.8, 7.1, 8.0], "r²SCAN+rVV10": [-0.23, 0.75, 6.4, 7.6, 8.4], "optB88-vdW": [-0.08, 0.9, 4.8, 6.2, 7.3], "RPBE": [-0.02, 0.93, 4.5, 6.0, 7.0], "bonds_at_the_saddle": "C–H 1.47 Å", "log10_prefactor": 14.1}, {"step": "2 H* → H2*", "times": "5", "rev-vdW-DF2": [0.96, 1.01, 4.0, 6.0, 7.3], "r²SCAN+rVV10": [1.18, 1.19, 2.2, 4.4, 6.0], "optB88-vdW": [0.88, 0.95, 4.7, 6.5, 7.8], "RPBE": [0.77, 0.93, 4.9, 6.7, 7.9], "bonds_at_the_saddle": "H–H 0.76 Å", "log10_prefactor": 14.9}, {"step": "H2* → H2(g)", "times": "5", "rev-vdW-DF2": [0.05, 0.05, 11.1, 11.0, 11.0], "r²SCAN+rVV10": [0.06, 0.06, 11.0, 10.9, 10.9], "optB88-vdW": [0.06, 0.06, 11.0, 10.9, 10.9], "RPBE": [-0.02, 0.0, 11.8, 11.6, 11.5], "log10_prefactor": 11.4}, {"step": "Ir* → Ir(s)", "reaction_energy_eV": {"rev-vdW-DF2": -1.83, "r²SCAN+rVV10": -1.93, "optB88-vdW": -1.73, "RPBE": -1.72}}]}, {"dose": "HCOOH", "sum": "CCHCHCHC* + 2 CCHCHC* + 13 HCOOH(g) → 26 CO(g) + 33/2 H2(g)", "steps": [{"step": "CCHCHCHC* → CHCHCHC* + C*", "rev-vdW-DF2": [0.59, 1.66, -4.9, -1.9, 0.2], "r²SCAN+rVV10": [0.45, 1.64, -4.8, -1.8, 0.3], "optB88-vdW": [0.71, 1.67, -5.1, -2.1, 0.1], "RPBE": [0.73, 1.72, -5.6, -2.5, -0.3], "bonds_at_the_saddle": "C–C 2.58 Å", "log10_prefactor": 12.6}, {"step": "CHCHCHC* → CHCHC* + CH*", "rev-vdW-DF2": [-0.22, 0.89, 4.4, 6.0, 7.1], "r²SCAN+rVV10": [-0.3, 0.92, 4.0, 5.7, 6.8], "optB88-vdW": [-0.18, 0.94, 3.8, 5.5, 6.7], "RPBE": [-0.19, 0.93, 3.9, 5.6, 6.7], "bonds_at_the_saddle": "C–C 1.95 Å", "log10_prefactor": 13.7}, {"step": "CCHCHC* → CHCHC* + C*", "times": "2", "rev-vdW-DF2": [0.53, 1.65, -3.9, -0.9, 1.2], "r²SCAN+rVV10": [0.42, 1.69, -4.3, -1.3, 0.9], "optB88-vdW": [0.54, 1.65, -4.0, -0.9, 1.2], "RPBE": [0.57, 1.69, -4.3, -1.2, 0.9], "bonds_at_the_saddle": "C–C 2.13 Å", "log10_prefactor": 13.6}, {"step": "HCOOH(g) → HCOOH*", "times": "13", "rev-vdW-DF2": [-0.74, 0.0, 5.1, 5.0, 5.0], "r²SCAN+rVV10": [-0.96, 0.0, 5.1, 5.0, 5.0], "optB88-vdW": [-0.75, 0.0, 5.1, 5.0, 5.0], "RPBE": [-0.06, 0.0, 1.6, 1.7, 1.7]}, {"step": "CHCHC* → CHC* + CH*", "times": "3", "rev-vdW-DF2": [0.0, 1.27, 0.6, 2.9, 4.5], "r²SCAN+rVV10": [-0.08, 1.32, 0.2, 2.5, 4.1], "optB88-vdW": [0.05, 1.3, 0.4, 2.7, 4.3], "RPBE": [0.01, 1.29, 0.5, 2.8, 4.4], "bonds_at_the_saddle": "C–C 2.00 Å", "log10_prefactor": 14.1}, {"step": "HCOOH* → HCO* + OH*", "times": "13", "rev-vdW-DF2": [0.11, 0.39, 7.9, 8.6, 9.0], "r²SCAN+rVV10": [0.0, 0.32, 8.6, 9.2, 9.6], "optB88-vdW": [0.12, 0.39, 7.9, 8.5, 9.0], "RPBE": [0.38, 0.68, 4.8, 6.0, 6.9], "bonds_at_the_saddle": "C–O 1.95 Å", "log10_prefactor": 12.0}, {"step": "CHC* → CH* + C*", "times": "3", "rev-vdW-DF2": [-0.72, 0.72, 5.1, 6.4, 7.3], "r²SCAN+rVV10": [-0.79, 0.73, 5.1, 6.4, 7.3], "optB88-vdW": [-0.68, 0.74, 5.0, 6.3, 7.2], "RPBE": [-0.65, 0.76, 4.8, 6.1, 7.1], "bonds_at_the_saddle": "C–C 2.29 Å", "log10_prefactor": 12.8}, {"step": "CH* + OH* → CHOH*", "times": "7", "rev-vdW-DF2": [0.32, 0.92, 3.3, 5.1, 6.3], "r²SCAN+rVV10": [0.46, 1.02, 2.3, 4.2, 5.5], "optB88-vdW": [0.25, 0.87, 3.8, 5.5, 6.6], "RPBE": [0.06, 0.84, 4.1, 5.7, 6.8], "bonds_at_the_saddle": "C–O 2.06 Å", "log10_prefactor": 13.1}, {"step": "CHOH* → HCO* + H*", "times": "7", "rev-vdW-DF2": [-0.3, 0.39, 10.2, 10.6, 11.0], "r²SCAN+rVV10": [-0.4, 0.44, 9.7, 10.2, 10.6], "optB88-vdW": [-0.29, 0.4, 10.1, 10.6, 10.9], "RPBE": [-0.14, 0.45, 9.6, 10.1, 10.5], "bonds_at_the_saddle": "O–H 1.40 Å", "log10_prefactor": 14.1}, {"step": "HCO* → CO* + H*", "times": "20", "rev-vdW-DF2": [-1.07, 0.51, 8.8, 9.6, 10.2], "r²SCAN+rVV10": [-1.16, 0.61, 7.7, 8.8, 9.5], "optB88-vdW": [-1.07, 0.5, 8.9, 9.7, 10.3], "RPBE": [-1.24, 10.4, 10.9, 11.3], "bonds_at_the_saddle": "C–H 1.18 Å", "log10_prefactor": 14.1}, {"step": "OH* + C* → COH*", "times": "6", "rev-vdW-DF2": [-0.81, 0.9, 3.6, 5.3, 6.5], "r²SCAN+rVV10": [-0.68, 1.03, 2.3, 4.2, 5.5], "optB88-vdW": [-0.81, 0.89, 3.7, 5.4, 6.6], "RPBE": [-1.01, 0.8, 4.7, 6.2, 7.2], "bonds_at_the_saddle": "C–O 2.12 Å", "log10_prefactor": 13.2}, {"step": "COH* → CO* + H*", "times": "6", "rev-vdW-DF2": [-0.7, 1.08, 2.9, 4.6, 5.8], "r²SCAN+rVV10": [-0.79, 1.15, 2.1, 4.0, 5.3], "optB88-vdW": [-0.8, 1.11, 2.5, 4.3, 5.6], "RPBE": [-0.86, 1.13, 2.3, 4.1, 5.4], "bonds_at_the_saddle": "O–H 1.33 Å", "log10_prefactor": 14.1}, {"step": "CO* → CO(g)", "times": "26", "rev-vdW-DF2": [2.18, 2.18, -6.5, -2.7, 0.0], "r²SCAN+rVV10": [2.43, 2.43, -9.2, -4.8, -1.8], "optB88-vdW": [2.13, 2.13, -6.0, -2.3, 0.4], "RPBE": [1.8, 1.8, -2.5, 0.7, 2.9], "log10_prefactor": 16.5}, {"step": "2 H* → H2*", "times": "33/2", "values": "as above"}, {"step": "H2* → H2(g)", "times": "33/2", "values": "as above"}]}]}, "competing_reactions": {"fastest_steps_of_each_reactant_and_ligand": {"Ir(cod)(Cp)*": [{"step": "Ir(cod)(Cp)* → Ir(cyclo[CCHCHCHCH])(cod)* + H*", "values": "as above"}, {"step": "Ir(cod)(Cp)* → Ir(cyclo[CCH2CH2CHCHCH2CH2CH])(Cp)* + H*", "rev-vdW-DF2": [-2.67, 9.7, 10.1, 10.4], "r²SCAN+rVV10": [-3.0, 0.2, 11.5, 11.6, 11.6], "optB88-vdW": [-2.5, 0.62, 7.0, 7.9, 8.5], "RPBE": [-1.42, 1.46, -2.0, 0.5, 2.2], "bonds_at_the_saddle": "C–H 1.35 Å", "log10_prefactor": 13.3}, {"step": "Ir(cod)(Cp)* → Ir(cod)Cp(g)", "rev-vdW-DF2": [1.22, 1.22, 4.9, 7.2, 8.8], "r²SCAN+rVV10": [1.56, 1.56, 1.3, 4.2, 6.2], "optB88-vdW": [1.28, 1.28, 4.2, 6.6, 8.3], "RPBE": [-0.5, 0.0, 13.0, 13.1, 13.1], "log10_prefactor": 17.9}], "HCOOH*": [{"step": "HCOOH* → HCOO* + H*", "rev-vdW-DF2": [-0.62, 0.39, 10.0, 10.5, 10.9], "r²SCAN+rVV10": [-0.78, 0.41, 9.8, 10.3, 10.7], "optB88-vdW": [-0.63, 0.37, 10.2, 10.7, 11.0], "RPBE": [-0.43, 0.43, 9.6, 10.2, 10.6], "bonds_at_the_saddle": "O–H 1.61 Å", "log10_prefactor": 14.0}, {"step": "HCOOH* → HCOOH(g)", "rev-vdW-DF2": [0.74, 0.74, 9.2, 10.4, 11.3], "r²SCAN+rVV10": [0.96, 0.96, 6.8, 8.5, 9.6], "optB88-vdW": [0.75, 0.75, 9.0, 10.3, 11.2], "RPBE": [0.06, 0.06, 13.0, 13.1, 13.1], "log10_prefactor": 16.9}, {"step": "HCOOH* → HCO* + OH*", "values": "as above"}], "cod*": [{"step": "cod* → cyclo[CCH2CH2CHCHCH2CH2CH]* + H*", "rev-vdW-DF2": [-0.43, 0.13, 12.6, 12.6, 12.6], "r²SCAN+rVV10": [-0.46, 0.09, 13.0, 12.9, 12.9], "optB88-vdW": [-0.35, 0.25, 11.3, 11.5, 11.7], "RPBE": [-0.35, 0.22, 11.5, 11.8, 11.9], "bonds_at_the_saddle": "C–H 1.46 Å", "log10_prefactor": 13.7}, {"step": "cod* → cod(g)", "rev-vdW-DF2": [2.07, 2.07, -2.9, 0.9, 3.6], "r²SCAN+rVV10": [2.54, 2.54, -7.9, -3.2, 0.1], "optB88-vdW": [1.95, 1.95, -1.6, 2.0, 4.5], "RPBE": [-0.05, 0.0, 13.0, 13.1, 13.1], "log10_prefactor": 19.2}], "(Cp)*": [{"step": "(Cp)* → cyclo[CCHCHCHCH]* + H*", "rev-vdW-DF2": [0.6, 1.15, 2.8, 4.7, 6.0], "r²SCAN+rVV10": [0.56, 1.15, 2.8, 4.7, 6.0], "optB88-vdW": [0.66, 1.21, 2.1, 4.1, 5.6], "RPBE": [0.68, 1.21, 2.2, 4.2, 5.6], "bonds_at_the_saddle": "C–H 1.57 Å", "log10_prefactor": 14.8}, {"step": "(Cp)* → CHCHCHCHCH*", "rev-vdW-DF2": [0.11, 1.13, 1.6, 3.7, 5.1], "r²SCAN+rVV10": [0.09, 1.17, 1.3, 3.4, 4.8], "optB88-vdW": [0.15, 1.19, 1.0, 3.2, 4.7], "RPBE": [0.19, 1.21, 0.9, 3.0, 4.5], "bonds_at_the_saddle": "C–C 2.02 Å", "log10_prefactor": 13.6}]}, "the_precursor_alone": {"about": "One dose and purge of the precursor on the clean face at 400 °C, in rev-vdW-DF2's simulation.", "gases_given_off_less_taken_up_per_nm2": {"H2(g)": 7.1, "Ir(cod)Cp(g)": -1.4}, "left_on_each_nm2": {"CCHCHC*": 2.6, "CCHCHCHC*": 1.4, "CCH2CH2CCCHCHC*": 0.14}, "one_of_its_routes": "Ir(cod)Cp(g) → Ir(s) + CCHCHCHC* + 2 CCHCHC* + 5 H2(g)", "steps": [{"step": "Ir(cod)Cp(g) → Ir(cod)(Cp)*", "values": "as above"}, {"step": "Ir(cod)(Cp)* → Ir(cyclo[CCHCHCHCH])(cod)* + H*", "values": "as above"}, {"step": "Ir(cyclo[CCHCHCHCH])(cod)* → Ir(cod)* + cyclo[CCHCHCHCH]*", "values": "as above"}, {"step": "Ir(cod)* → Ir(cyclo[CCH2CH2CHCHCH2CH2CH])* + H*", "values": "as above"}, {"step": "Ir(cyclo[CCH2CH2CHCHCH2CH2CH])* → Ir* + cyclo[CCH2CH2CHCHCH2CH2CH]*", "values": "as above"}, {"step": "cyclo[CCH2CH2CHCHCH2CH2CH]* → cyclo[CCH2CH2CHCCH2CH2CH]* + H*", "values": "as above"}, {"step": "cyclo[CCH2CH2CHCCH2CH2CH]* → cyclo[CCH2CH2CHCCHCH2CH]* + H*", "values": "as above"}, {"step": "cyclo[CCH2CH2CHCCHCH2CH]* → cyclo[CCCH2CH2CCHCH2CH]* + H*", "values": "as above"}, {"step": "cyclo[CCCH2CH2CCHCH2CH]* → cyclo[CCCH2CH2CCCH2CH]* + H*", "values": "as above"}, {"step": "cyclo[CCCH2CH2CCCH2CH]* → CCH2CH2CCCH2CHC*", "values": "as above"}, {"step": "CCH2CH2CCCH2CHC* → CCH2CH2CCCHCHC* + H*", "values": "as above"}, {"step": "CCH2CH2CCCHCHC* → CCH2CH2C* + CCHCHC*", "values": "as above"}, {"step": "cyclo[CCHCHCHCH]* → CHCHCHCHC*", "values": "as above"}, {"step": "CHCHCHCHC* → CCHCHCHC* + H*", "values": "as above"}, {"step": "CCH2CH2C* → CCH2CHC* + H*", "values": "as above"}, {"step": "CCH2CHC* → CCHCHC* + H*", "values": "as above"}, {"step": "2 H* → H2*", "times": "5", "values": "as above"}, {"step": "H2* → H2(g)", "times": "5", "values": "as above"}, {"step": "Ir* → Ir(s)", "values": "as above"}]}, "by_thermodynamics": {"about": "Each reactant's most favourable overall reaction by itself or with the film, whatever its rate, among the calculated solids and this network's gases, by rev-vdW-DF2's free energy at 300 °C.", "Ir(cod)Cp": {"reaction": "Ir(cod)Cp(g) → Ir(s) + 35/4 C(s) + 17/4 CH4(g)", "electronic energy, and free energy at 200, 300 and 400 °C with each gas at 1 bar, in eV": {"rev-vdW-DF2": [-5.72, -8.02, -8.45, -8.87], "r²SCAN+rVV10": [-5.9, -8.21, -8.64, -9.05], "optB88-vdW": [-5.9, -8.2, -8.63, -9.05], "RPBE": [-4.98, -7.28, -7.71, -8.12]}, "agreement": "The functionals agree on the sign at 300 °C, where they differ by up to 0.93 eV, or 11% of its mean size."}, "HCOOH": {"reaction": "HCOOH(g) → 3/4 CO2(g) + 1/4 CH4(g) + 1/2 H2O(g)", "electronic energy, and free energy at 200, 300 and 400 °C with each gas at 1 bar, in eV": {"rev-vdW-DF2": [-0.48, -0.78, -0.84, -0.9], "r²SCAN+rVV10": [-0.51, -0.81, -0.87, -0.93], "optB88-vdW": [-0.5, -0.8, -0.86, -0.92], "RPBE": [-0.62, -0.92, -0.98, -1.04]}, "agreement": "The functionals agree on the sign at 300 °C, where they differ by up to 0.14 eV, or 16% of its mean size."}}, "decomposition_in_the_gas": {"method": "Single points in Gaussian bases in our DFT code, on PBE0-D3(BJ) structures, for the single steps that a search with the learned potential OrbMol-v2 found likeliest. Saddles have transition-state theory's rates, and bonds that break without one a ceiling, from rejoining at every collision. The rates are for 10 Pa of the vapour in 100 Pa of N2, and are forward ones alone, so less is lost where the products rejoin. Surfaces, chains and routes of several steps aren't counted, and can be far faster. Against 5 measured rates of silanes' and aluminium alkyls' eliminations at high pressure, the rates were off by a mean factor of 18.1 in ωB97M-V, 19.8 in PBE0-D3(BJ) and 86.0 in r²SCAN-D4. As free-energy barriers, in ωB97M-V, 8 differences between them of over 0.2 eV (0.68 on average) were 29% off, and 100% had the right sign. So ωB97M-V missed our pass mark (tenfold, with differences under 50% off and 85% right in sign). No transition metal's rate was checked, nor the slowing at low pressure. These rates aren't in the simulation.", "Ir(cod)Cp": {"fastest_at_400_°C": "Ir(cod)Cp → Ir(cyclo[CH2CH2CHCHCH2CHCHCH])Cp + H", "doubts": ["A cyclic diene can pass its hydrogens to the metal and on to another ligand, or lose them as H2, in several steps, which the total lacks."], "log10 of a ceiling on the calculated channels' forward rate per second at 200, 300 and 400 °C": {"ωB97M-V": [-25.0, -17.6, -12.3], "PBE0-D3(BJ)": [-23.2, -16.1, -11.0], "r²SCAN-D4": [-22.3, -15.3, -10.4], "ωB97M(2)": [-25.1, -17.7, -12.4]}}, "HCOOH": {"fastest_at_400_°C": "HCOOH → H2O + CO", "log10 of the calculated channels' forward rate per second at 200, 300 and 400 °C": {"ωB97M-V": [-18.4, -13.1, -9.4], "PBE0-D3(BJ)": [-18.0, -12.8, -9.1], "r²SCAN-D4": [-16.7, -11.7, -8.2], "ωB97M(2)": [-18.3, -13.0, -9.3], "CCSD(T)": [-18.4, -13.1, -9.3]}}}}, "simulated_growth": {"about": "Simulated every 25 °C. Growth is the metal's atoms a nm² in the last cycle, and counts from 0.15. It's unlimited, as in chemical vapour deposition, if it's over 30 or if a dose of the precursor by itself still deposits over a quarter as much after 200 to 1,900 s of it, on the shared steps, which lack any traps or routes that this cycle's add. That deposit may then still be changing, by tenfold or more. What one reactant deposits otherwise is named at about that share, and etching is a net loss of the metal. Such rates assume an endless supply of gas. Self-limited growth needn't be saturated, since the cycle may clear the residues that stop a reactant by itself. A window is where growth is self-limited, the metal's share of the deposit is within 9 at.% of the film's, the precursor doesn't go on depositing with its residues, and no foreign solid is named. One is named only if it's favoured at the end of every dose (in unlimited growth, of the precursor's), among the elements and the incomplete set of compounds, nearly all binary, that were calculated. The face also has to hold over one atom a nm² of each of its foreign elements, even if only in whole ligands, so a solid may be favoured within a window too. Of several, the one that gains most for each of its atoms is named, though another may be more stable. Where the cycles swing, and no solid passes that test in all of them, one that passes it in over half of them is named. All four functionals put every checked deposition from a halide, a carbonyl or RuO4 too far uphill, by about half of its enthalpy's mean size, so a lack of growth, or etching, may be false even where they agree.", "doubt": "The precursor's carbon has no sink in the model's main runs, so any that stays shuts the face, and limits the growth by assumption. A lack of deposition by the precursor alone, or a window's upper end, is therefore no sign that it's stable. In the other limit, if its carbon can also become graphite with no barrier, which may be too easy, the precursor alone first goes on depositing at 450 °C in rev-vdW-DF2. Only bare C atoms and chains become graphite, so any other fragments can jam the face, and delay that by over 100 K. At 475 °C in rev-vdW-DF2 the cycles don't settle, but swing, and their mean is given. Such swings need the model's uniform layer, and may not be real.", "rev-vdW-DF2": {"outcomes": {"50 °C": "no growth of Ir", "75 to 450 °C": "no growth of Ir, with solid C favoured", "475 to 650 °C": "self-limited growth"}, "°C": [100, 150, 200, 250, 300, 350, 400], "Ir in a cycle": [0, 0, 0, 0.0055, 0, 0, 0], "Ir from the precursor alone, with no sink for its carbon": [0, 0, 0, 0.0053, 0.0059, 0, 0], "Ir from the precursor alone, if its residues can form solids, and its carbon graphite, with no barrier": [0, 0, 0, 0.0053, 0.0059, 0, 0], "where_the_layer_swings_from_cycle_to_cycle_so_that_the_last_ones'_mean_is_given": "475 °C", "C left in broken ligands by its first dose": [8.3, 8.4, 8.6, 11, 17, 19, 19], "at_400_°C_where_the_cycles_give_no_growth": {"left_on_each_nm2": {"CCHCHC*": 2.7, "CCHCHCHC*": 1.4, "CCH2CH2CCCHCHC*": 0.13}}}, "r²SCAN+rVV10": {"outcomes": {"50 to 475 °C": "no growth of Ir, with solid C favoured", "500 °C": "self-limited growth, with solid C favoured", "525 to 650 °C": "self-limited growth"}, "°C": [100, 150, 200, 250, 300, 350, 400], "Ir in a cycle": [0, 0, 0, 0, 0, 0, 0], "Ir from the precursor alone, with no sink for its carbon": [0, 0, 0, 0, 0.0072, 0, 0], "Ir from the precursor alone, if its residues can form solids, and its carbon graphite, with no barrier": [0, 0, 0, 0, 0.0072, 0, 0], "where_the_layer_swings_from_cycle_to_cycle_so_that_the_last_ones'_mean_is_given": "500 to 525 °C", "C left in broken ligands by its first dose": [8.4, 8.5, 8.6, 11, 19, 20, 20], "at_400_°C_where_the_cycles_give_no_growth": {"left_on_each_nm2": {"CCHCHC*": 2.3, "CCHCHCHC*": 1.5, "CCH2CH2CCCHCHC*": 0.4, "O*": 0.29}}}, "optB88-vdW": {"outcomes": {"50 to 75 °C": "no growth of Ir", "100 to 475 °C": "no growth of Ir, with solid C favoured", "500 to 650 °C": "self-limited growth"}, "°C": [100, 150, 200, 250, 300, 350, 400], "Ir in a cycle": [0, 0, 0, 0, 0, 0, 0], "Ir from the precursor alone, with no sink for its carbon": [0, 0, 0, 0.013, 0, 0, 0], "Ir from the precursor alone, if its residues can form solids, and its carbon graphite, with no barrier": [0, 0, 0, 0.013, 0, 0, 0], "where_the_layer_swings_from_cycle_to_cycle_so_that_the_last_ones'_mean_is_given": "475 °C", "C left in broken ligands by its first dose": [8.3, 8.3, 8.4, 9.4, 16, 19, 21], "at_400_°C_where_the_cycles_give_no_growth": {"left_on_each_nm2": {"CCHCHC*": 2.1, "CCHCHCHC*": 1.3, "CCH2CH2CCCHCHC*": 0.76, "O*": 0.28}}}, "RPBE": {"outcomes": {"50 to 650 °C": "no growth of Ir"}, "°C": [100, 150, 200, 250, 300, 350, 400], "Ir in a cycle": [0, 0, 0, 0, 0, 0, 0], "Ir from the precursor alone, with no sink for its carbon": [0, 0, 0, 0, 0, 0, 0], "Ir from the precursor alone, if its residues can form solids, and its carbon graphite, with no barrier": [0, 0, 0, 0, 0, 0, 0], "C left in broken ligands by its first dose": [0, 0, 0, 0, 0, 0, 0], "at_400_°C_where_the_cycles_give_no_growth": {"left_on_each_nm2": {}, "most_limiting_step": "Ir(cod)(Cp)* → Ir(cyclo[CCHCHCHCH])(cod)* + H*, in the dose and purge of Ir(cod)Cp. Its barrier on the bare face is 0.04 eV. Made ten times faster both ways, it raises the growth a few cycles later from 7e-05 to 0.00024, the most of 40 tried that pile up no residue. Over the last 20 of 200 more cycles the mean growth is 0.00023 with that haste, and 7e-05 without."}}, "rev-vdW-DF2, if every adsorbate crowds every other": {"50 to 75 °C": "no growth of Ir", "100 to 425 °C": "no growth of Ir, with solid C favoured", "450 to 650 °C": "self-limited growth"}}, "one_simulated_cycle": {"about": "The mean of the last 30 of the 100 cycles, which swing, of rev-vdW-DF2's simulation at 475 °C, on each nm². Only the largest amounts are given.", "doses": [{"dose": "Ir(cod)Cp", "gases_given_off_less_taken_up": {"H2(g)": 3.5, "Ir(cod)Cp(g)": -0.69, "C2H2(g)": 0.022, "CO(g)": 0.018}, "left_after_its_purge": {"CCHCHC*": 3.8, "CCHCHCHC*": 0.46, "O*": 0.091}}, {"dose": "HCOOH", "gases_given_off_less_taken_up": {"HCOOH(g)": -240000, "H2(g)": 240000, "CO2(g)": 240000, "CO(g)": 2400, "H2O(g)": 2400, "C2H2(g)": 0.09}, "left_after_its_purge": {"CCHCHC*": 2.1, "O*": 0.11}}]}, "simulated_window_up_to_400_°C": {"rev-vdW-DF2": "none", "r²SCAN+rVV10": "none", "optB88-vdW": "none", "RPBE": "none", "agreement": "No functional has one.", "rev-vdW-DF2, if every adsorbate crowds every other": "none", "solids_within_a_cycle": "At 475 °C, in most or all of the last cycles, rev-vdW-DF2 favours solid C after Ir(cod)Cp, by 1.03 eV an atom. The model keeps such atoms on top, for another dose to remove, so a real film may be less pure, or that solid."}}